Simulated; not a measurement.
{"step": "CHCHCHCCH* → CHCHCCH* + CH*", "face": "NiSi(010)", "about": "Part of a network of reactions for the thermal atomic layer deposition of NiSi on itself. The slab was cut from the crystal at rev-vdW-DF2's lattice (a = 5.156, b = 3.364, c = 5.600 Å), and is 6.7 Å thick, with its lowest 40% of atoms held and Ni and Si outermost. In rev-vdW-DF2 its surface energy is 16% above that of the lowest face that was tried, (111), at chemical potentials midway between those of the film's equilibria with its two neighbouring solids. In rev-vdW-DF2's tests of this slab with Cl, CO and an adatom, a finer k-mesh than the energies' moved an energy of adsorption by up to 0.01 eV (0.9%), a wider cell (where the site was the same) by 0.05 eV (3.9%), and more held layers by 0.03 eV (2.3%), where the percentages are of those energies' mean size. Large adsorbates in the wide cell also shift the top atoms sideways, by up to 0.5 Å, which those tests don't cover. ", "method": "Plane-wave PAW DFT in our DFT code. rev-vdW-DF2 made the structures and vibrations, from starts that learned potentials proposed, and r²SCAN+rVV10, optB88-vdW and RPBE are single points on those structures. optB88-vdW is close kin to rev-vdW-DF2, so their agreement shows little, and RPBE has no dispersion, so it binds large fragments too weakly. A star marks what is adsorbed. Each fragment is alone in its cell on a clean face, where a film that grows is crowded and rough. Energies are electronic, with no zero-point energy unless they say so. The slab is Ni40Si40, with its lowest 32 atoms held, in a cell of 1.16 nm² by 22.5 Å, with a dipole correction. Its k-mesh is 2×2 shifted for structures and 3×3 shifted for energies, which are extrapolated from a Gaussian smearing of 0.2 eV. Each energy had a search for lower electronic states. rev-vdW-DF2's also tested for a magnet, and the other methods have spin only where it found one. Wavenumbers are with the slab held still, so by the reduced mass the stretch of a bond to one of its atoms is too low, by up to about half where that atom is much the lighter. Reactants and products are each at their lowest found, and apart, from runs that aren't among those timed here. Atoms count as bonded within 1.22 times the sum of their covalent radii plus 0.1 Å, and hollows of different stacking aren't told apart.", "search": "The learned potential PET-MAD began 18 scans and 40 guesses with the bonds half made, and refined the lowest, which it also tried at 24 other places. Another learned potential climbed from 32 copies of the lowest tops. DFT tried 4 of the lowest paths, and a lower one may exist. Moves between sites and conformers are taken to be faster than the step. One calculator jumped between all these structures, which is the likely cause of any warning on its trajectory's energy.", "known_errors": ["Against 15 barriers of small molecules on Ru, Rh, Ir and NiAl, derived from measurements (three are those of functionals that match molecular beams, one of them RPBE), the mean absolute error was 0.41 eV (46% of the mean size) in rev-vdW-DF2, 0.50 (55%) in r²SCAN+rVV10, 0.35 (39%) in optB88-vdW and 0.16 (18%) in RPBE. On average rev-vdW-DF2 put the 7 from the gas 0.56 eV (77%) too low, the 5 splittings on the surface 0.29 eV (31%) too low and the 3 recombinations 0.28 eV (22%) too high. In rev-vdW-DF2, 29 differences between them of over 0.2 eV (0.87 on average) were 58% off, and 86% had the right sign. So rev-vdW-DF2 missed our pass mark (0.2 eV and 25%, with differences under 50% off and 85% right in sign). RPBE met it. Trends between faces are barely tested. No measured case had a halogen, a precursor or a large ligand, or was on Mo or a silicide.", "A random 162 steps were searched again on PET-MAD alone, about three times as hard and from another seed. In rev-vdW-DF2 its top was over 0.1 eV lower (about 14% of a typical barrier) in 24, and that much higher in 11. Only 10 of the lower ones were converged saddles that lead to the products, and those were at most 0.5 eV lower.", "As a test of the program alone, VASP made r²SCAN+rVV10 single points on the same structures for 1099 steps of smaller fragments without spin. Its barriers differed from our DFT code's by a mean 0.004 eV (0.6% of their mean size), and by at most 0.03."], "outcome": "The top is a saddle that was converged on DFT's forces, with a negative curvature along its mode. DFT relaxations from its two sides gave the structures before and after it. Those could stop at 0.05 eV/Å, so either may be a shelf and no true minimum.", "top_above_the_reactants_eV": {"rev-vdW-DF2": 1.39, "r²SCAN+rVV10": 1.4, "optB88-vdW": 1.37, "RPBE": 1.5, "range": "0.13 eV, 9% of their mean size (0.03 eV without RPBE)"}, "reaction_energy_eV": {"rev-vdW-DF2": -0.25, "r²SCAN+rVV10": -0.41, "optB88-vdW": -0.28, "RPBE": -0.22, "range": "0.19 eV, 66% of their mean size (0.16 eV without RPBE)", "signs": "agree"}, "rates": {"about": "By transition-state theory, at kT/h over the highest in free energy of the top and the two sides, with no tunnelling, diffusion or count of equivalent paths. Where two fragments meet, a constant is per site, and is to be multiplied by both coverages. The adsorbate's atoms vibrate harmonically on a rigid slab, with imaginary modes and those under 50 cm⁻¹ raised to that, which understates the entropy of what is loosely bound.", "°C": [200, 300, 400], "forward": {"rev-vdW-DF2_zero_point_change_to_the_top_eV": -0.11, "rev-vdW-DF2_prefactor_over_the_top_at_300_°C_per_s": "5.3e+12", "log10_rate_constant_per_s": {"rev-vdW-DF2": [-1.0, 1.5, 3.2], "r²SCAN+rVV10": [-1.1, 1.3, 3.1], "optB88-vdW": [-0.8, 1.6, 3.3], "RPBE": [-2.2, 0.4, 2.3], "range": [1.4, 1.2, 1.0], "range_without_RPBE": [0.3, 0.3, 0.2]}}, "backward": {"rev-vdW-DF2_zero_point_change_to_the_top_eV": -0.04, "rev-vdW-DF2_prefactor_over_the_top_at_300_°C_per_s": "5.5e+12", "log10_rate_constant_per_s": {"rev-vdW-DF2": [-4.4, -1.4, 0.8], "r²SCAN+rVV10": [-6.2, -2.9, -0.5], "optB88-vdW": [-4.5, -1.5, 0.6], "RPBE": [-5.2, -2.1, 0.2], "range": [1.8, 1.5, 1.3], "range_without_RPBE": [1.8, 1.5, 1.3]}}}, "in_rev-vdW-DF2": {"apart": {"CHCHCHCCH*": "C to 1 Ni and 1 Si; C to 1 Si; C to 1 Ni and 2 Si", "CH*": "C to 1 Ni and 2 Si", "CHCHCCH*": "C to 1 Ni and 1 Si; C to 1 Si (×2)"}, "along_the_path": {"before": {"eV_against_the_top_on_the_structures_mesh": -0.79, "parting_C6–C8_Å": 1.54, "bonded": "C to 1 Ni and 1 Si; C to 1 Si; C to 1 Ni; C to 2 Si"}, "top": {"eV_against_the_top_on_the_structures_mesh": 0.0, "parting_C6–C8_Å": 2.21, "bonded": "C to 1 Ni and 1 Si; C to 1 Si; C to 1 Ni; C to 2 Si"}, "after": {"eV_against_the_top_on_the_structures_mesh": -0.74, "parting_C6–C8_Å": 3.56, "bonded": "C to 1 Ni and 1 Si; C to 1 Si; C to 1 Ni; C to 1 Ni and 2 Si"}}, "at_the_top": {"bonds_to_the_slab_Å": {"C1–Si(s)": [1.89], "C1–Ni(s)": [2.17], "C3–Si(s)": [1.86], "C6–Ni(s)": [1.99], "C8–Si(s)": [1.86, 1.92]}, "own_bonds_Å": {"C1–H2": 1.1, "C1–C3": 1.42, "C3–C4": 1.4, "C4–H5": 1.1, "C4–C6": 1.44, "C6–H7": 1.1, "C8–H9": 1.1}, "bader_charge_e": -3.01, "bader_charges_e": {"C1": -0.8, "H2": 0.04, "C3": -0.68, "C4": -0.04, "H5": 0.02, "C6": -0.23, "H7": 0.04, "C8": -1.42, "H9": 0.06}, "work_function_eV": {"clean": 5.01, "with_it": 4.63}, "d_band_centre_of_the_bonded_atoms_when_clean_eV": -1.77, "largest_move_of_a_slab_atom_Å": 0.24, "wavenumbers_cm-1": "404i 135 242 256 357 377 454 468 520 571 596 653 702 734 797 853 913 994 1107 1120 1178 1264 1384 2975 2988 3005 3012", "structure_Å": "C1 0.00 0.00 1.46; H2 0.52 -0.17 2.42; C3 -0.93 1.07 1.37; C4 -1.22 2.19 2.17; H5 -0.71 2.35 3.13; C6 -2.15 3.18 1.68; H7 -2.59 3.83 2.45; C8 -0.91 4.92 1.14; H9 -0.50 5.19 2.13; Si(s) 0.11 -1.33 0.13; Ni(s) 1.54 0.41 -0.01; Si(s) -2.00 1.25 -0.14; Ni(s) -3.36 3.01 0.10; Si(s) 0.05 3.90 -0.06; Si(s) -1.93 6.16 0.10"}}, "run_times": ["a search for a fragment's poses with the learned potential PET-MAD (89 atoms): 642 s on 16 vCPUs (AMD EPYC).", "a search for a step's saddles with the learned potential PET-MAD (89 atoms): 797 s on 16 vCPUs (AMD EPYC).", "rev-vdW-DF2 search for a saddle and its ends in our DFT code, with the learned potential PET-MAD choosing the steps, 2 runs (89 atoms): 439 to 493 s each on 16 vCPUs (AMD EPYC).", "rev-vdW-DF2 relaxation of a slab in our DFT code (80 atoms): 40 s on 16 vCPUs (Intel Xeon).", "rev-vdW-DF2 single point on a slab in our DFT code, with a search for lower electronic states, 3 runs (80 to 89 atoms): 25 to 288 s each on 16 vCPUs (AMD EPYC, Intel Xeon).", "r²SCAN+rVV10 single point on a slab in our DFT code, with a search for lower electronic states, 2 runs (80 to 89 atoms): 243 to 522 s each on 16 vCPUs (Intel Xeon).", "optB88-vdW single point on a slab in our DFT code, with a search for lower electronic states, 2 runs (80 to 89 atoms): 48 to 97 s each on 16 vCPUs (Intel Xeon).", "RPBE single point on a slab in our DFT code, with a search for lower electronic states, 2 runs (80 to 89 atoms): 28 to 32 s each on 16 vCPUs (AMD EPYC).", "searches for saddles and their ends with a learned potential, and not DFT (89 atoms): 17 s on one shared H100.", "rev-vdW-DF2 force constants of an adsorbate by finite differences in our DFT code, 2 runs (89 atoms): 527 to 899 s each on 16 vCPUs (AMD EPYC, Intel Xeon)."]}